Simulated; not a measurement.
{"formula": "Rb3Ba2UTe6", "space_group": "C2/m", "property": "orbital make-up of the electronic states", "method": {"name": "r²SCAN+rVV10, with Löwdin's projections of the states", "program": "our DFT code", "known_error": "In our tests on 61 crystals, our DFT code and VASP agreed within 0.05 eV on a centre and 1 point on a share nine times in ten, but another choice of orbitals often changes a share by 10 to 60% of itself, and typically moves a centre by 0.1 eV, or by 0.3 for an early metal's d and 0.7 for a metal's p."}, "notes": ["Our DFT code projects the states on free atoms' orbitals, made orthogonal by Löwdin's method, and our own script averages over energy, so counts and shares are approximate.", "A shell's centre is the mean energy of the middle 80% of its filled states, over all its element's atoms, and its marks are the means around their 10% and 90% points. Its count includes its share of the bonds, so a formally empty shell has one too.", "Energies are from the valence-band top, and states are counted down to −12 eV, or −17 for Rb 4p, Ba 5p, U 6d, Te 5s and Te 5p. A shell may have gaps between its marks, so its centre is a mean and needn't be a level. Weight in a distant band can pull a mark far out, and the centre too.", "In reality the 5f states of U are much changed by spin–orbit coupling and by correlation, which are left out, so their figures are only a rough guide.", "The shares of the highest filled and the lowest empty state are means over any states that are degenerate with them. Those within 0.3 eV can differ, since a flatter band nearby can outweigh that state.", "The rest of the states lies in shells that aren't named, such as most elements' outer s, or in no orbital, as between the atoms. Most metals' empty p shells aren't projected on, so their neighbours' counts and shares take in part of that weight.", "The empty d shell of Ba is projected on for the shares, and not for the counts.", "The d shells of Ba and U are wide enough to take in part of the neighbours' states, so their weight in the filled states can be too high.", "These states are calculated without spin–orbit coupling, which would split Ba 5p, Rb 4p and Te 5p.", "The remaining notes are on the crystal's structure and ground state.", "A partly filled 5f shell has several states in r²SCAN, and a calculation can end in one that is up to 0.1 eV per atom above the lowest, with another gap and another ranking of the magnetic orders.", "The ground state's moments on uranium are the spins alone, without the orbital moments that spin–orbit coupling brings. The real moments on uranium, and their order, may be quite different, or they may vanish.", "With moments on an open 5f shell, the gap in r²SCAN+rVV10 was typically one to two thirds of HSE06's in our tests, both without spin–orbit coupling, which may narrow them.", "r²SCAN+rVV10 can choose the wrong magnetic order, or give one to a crystal that really has none."], "structure": {"cell": {"a": 8.421, "b": 14.537, "c": 8.778, "beta": 108.76}, "sites": [["Rb", "2a", 0, 0, 0], ["Rb", "4g", 0, 0.3233, 0], ["Ba", "4h", 0, 0.1653, 0.5], ["U", "2d", 0, 0.5, 0.5], ["Te", "4i", 0.2807, 0, 0.7137], ["Te", "8j", 0.2174, 0.3524, 0.7107]], "relaxed_in": "r²SCAN+rVV10", "starting_structure": "a calculated one from the Alexandria database"}, "values": {"filled_shells": {"Rb 4p": {"electrons_per_atom": 6.0, "centre_eV": -10.73, "lower_mark_eV": -10.9, "upper_mark_eV": -10.5}, "Ba 5p": {"electrons_per_atom": 6.0, "centre_eV": -12.52, "lower_mark_eV": -12.6, "upper_mark_eV": -11.9}, "U 6d": {"electrons_per_atom": 2.6, "centre_eV": null, "lower_mark_eV": null, "upper_mark_eV": -1.3}, "U 5f": {"electrons_per_atom": 2.9, "centre_eV": -0.53, "lower_mark_eV": -0.9, "upper_mark_eV": -0.3}, "Te 5s": {"electrons_per_atom": 1.8, "centre_eV": -9.41, "lower_mark_eV": -10.2, "upper_mark_eV": -9.2}, "Te 5p": {"electrons_per_atom": 4.9, "centre_eV": -1.03, "lower_mark_eV": -2.0, "upper_mark_eV": -0.3}}, "shares_within_0.3_eV_of_the_valence_band_top_percent": {"Te 5p": 89, "U 5f": 4, "Ba 5d": 4, "the rest": 3}, "shares_within_0.3_eV_of_the_conduction_band_bottom_percent": {"U 5f": 61, "Te 5p": 30, "Ba 5d": 3, "Te 5s": 1, "the rest": 4}, "shares_of_the_highest_filled_state_percent": {"Te 5p": 96, "Ba 5d": 1, "the rest": 3}, "shares_of_the_lowest_empty_state_percent": {"U 5f": 67, "Te 5p": 22, "Ba 5d": 5, "Te 5s": 1, "the rest": 4}}, "ground_state": {"method": "r²SCAN+rVV10", "program": "our DFT code", "energy_above_hull_meV_per_atom": 5, "magnetic_order": "antiferromagnetic"}, "notes_on_the_results": {"notes": ["Part of U 6d lies far down, among the s bands, which pull its lower mark down to −9.5 eV, and can pull its centre too, which comes out at −2.56 eV, so neither is given as a value.", "The highest energy at which Rb 4p holds most of the states is −10.60 eV, and the next band begins 0.55 eV above that. The highest energy at which Ba 5p holds most of the states is −12.35 eV, and the next band begins 1.40 eV above that."]}, "run_times": {"this_property": ["Our DFT code, r²SCAN+rVV10 single point with density of states, 2 runs (24 atoms, 36 k-points, 175-point k-mesh for the density of states, spin-polarised): 4.1 to 5.3 min each on 16 vCPUs (Intel Xeon).", "Of these, the runs added for the analysis of the shells (methods run: r²SCAN+rVV10) used 85 vCPU-minutes.", "Of these, the runs added for the analysis of the band edges (methods run: r²SCAN+rVV10) used 65 vCPU-minutes.", "A calculation may also rest on runs that weren't added for it."]}}